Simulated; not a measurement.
{"formula": "Au3In2Bi2", "space_group": "C2/m", "property": "Mössbauer parameters", "of": {"nucleus": "197Au"}, "method": {"name": "r²SCAN+rVV10", "program": "dft", "known_error": "Those of linear gold(I) were 11 to 38% too small, and those of square-planar gold(III) up to 1.9 mm/s off, most of all where the measured one is near zero."}, "notes": ["Spin–orbit coupling is left out, which can move the gradients at and beside Au, In and Bi. In our tests it moved some heavy elements' by next to nothing, and Bi's in Bi₂Se₃ by over half.", "Where the asymmetry is near 1, the signs and Vzz's axis say little.", "The line was fitted to shifts from −1.47 to +2.45 mm/s, so one outside that range may be further off."], "caution": "The crystal's structure or ground state is in some doubt; see the notes after the results.", "structure": {"cell": {"a": 14.245, "b": 4.186, "c": 5.78, "beta": 91.75}, "sites": [["Au", "2a", 0, 0, 0], ["Au", "4i", 0.254, 0, 0.8385], ["In", "4i", 0.4001, 0, 0.204], ["Bi", "4i", 0.1387, 0, 0.3669]], "relaxed_in": "r²SCAN+rVV10", "starting_structure": "a calculated one from the Alexandria database"}, "values": {"sites": {"Au1": {"isomer_shift_mm_per_s": null, "quadrupole_splitting_mm_per_s": -1.19, "Vzz_1e21_V_per_m2": -10.1, "asymmetry": 0.83, "Vzz_axis": "towards a neighbouring Bi"}, "Au2": {"isomer_shift_mm_per_s": null, "quadrupole_splitting_mm_per_s": 1.56, "Vzz_1e21_V_per_m2": 13.3, "asymmetry": 0.83, "Vzz_axis": "at 85° to its shortest bond (to Au)"}}}, "ground_state": {"method": "r²SCAN+rVV10", "program": "dft", "energy_above_hull_meV_per_atom": 108, "magnetic_order": "none"}, "notes_on_the_results": {"notes": ["The parameters are for atoms at rest. Velocities are for the γ ray of 77.3 keV. The splitting has the sign of eQVzz, for the ground level's tabulated quadrupole moment Q of +547 mb (Stone, IAEA, INDC(NDS)-0833, 2021). A site's number counts its element's sites in the structure's order.", "At Au1 the isomer shift comes out as +4.66 mm/s.", "At Au2 the isomer shift comes out as +2.86 mm/s.", "By Löwdin's projections in the DFT code, Au1's d orbitals hold 9.64 electrons, and dxy + dx²−y² − (dxz + dyz)/2 − dz² is +0.02, with z along the axis of Vzz; Au2's d orbitals hold 9.66 electrons, and dxy + dx²−y² − (dxz + dyz)/2 − dz² is −0.02, with z along the axis of Vzz. These counts move charge from anions to cations, so they compare only between sites with like neighbours, and to about 0.03 electron. A positive imbalance makes Vzz more positive, but uneven p orbitals, which aren't counted, often outweigh it.", "The isomer shift is against a source in Pt, from the density at the nucleus by a straight line that is fitted to the measured shifts of 12 sites. It misses those by nearly a fifth of their range, so the shift isn't given as a value.", "The remaining notes are on the crystal's structure and ground state.", "Started from a learned potential's guess instead, DFT relaxes the crystal into another form, with space group C2/m and 25.19 Å³ per atom, which is 4 meV per atom lower."]}, "run_times": {"this_property": ["r²SCAN+rVV10 single point with electric field gradients (7 atoms, 2,240 k-points): 40 s on 16 vCPUs (Intel Xeon).", "r²SCAN+rVV10 single point with electric field gradients on a coarser k-mesh as a check (7 atoms, 1,152 k-points): 39 s on 4 vCPUs (Intel Xeon).", "r²SCAN+rVV10 single point (7 atoms, 560 k-points): 16 s on 16 vCPUs (AMD EPYC).", "Together these used 18 vCPU-minutes."]}}